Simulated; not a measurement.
{"formula": "Ba2Ag2Au", "space_group": "Amm2", "property": "electric field gradients and quadrupole couplings", "method": {"name": "r²SCAN", "program": "dft", "known_error": "These runs use's own PAW data, which differ from the ground state's."}, "notes": ["The gradients are for atoms at rest. Vzz is the tensor's principal value of largest size. A coupling is the size of eQVzz/h, for the isotope's tabulated quadrupole moment Q (Stone, IAEA, INDC(NDS)-0833, 2021). A site's number counts its element's sites in the structure's order.", "Spin–orbit coupling is left out, which can move the gradients at and beside Au. In our tests it moved some heavy elements' by next to nothing, and Bi's in Bi₂Se₃ by over half."], "caution": "Some of these results are doubtful; see the notes after them.", "values": {"sites": {"Ba1": {"Vzz_1e21_V_per_m2": 6.9, "asymmetry": 0.25, "isotope": "137Ba", "quadrupole_coupling_size_MHz": 39.4, "highest_NQR_line_MHz": 19.9}, "Ba2": {"Vzz_1e21_V_per_m2": 8.92, "asymmetry": 0.09, "isotope": "137Ba", "quadrupole_coupling_size_MHz": 50.9, "highest_NQR_line_MHz": 25.5}, "Ag1": {"Vzz_1e21_V_per_m2": 9.54, "asymmetry": 0.58}, "Ag2": {"Vzz_1e21_V_per_m2": -9.96, "asymmetry": 0.22}, "Au": {"Vzz_1e21_V_per_m2": 23.4, "asymmetry": 0.56, "Vzz_axis": "along a", "isotope": "197Au", "quadrupole_coupling_size_MHz": 310, "highest_NQR_line_MHz": 163}}}, "structure": {"cell": {"a": 4.361, "b": 4.681, "c": 15.233}, "sites": [["Ba", "2a", 0, 0, 0], ["Ba", "2a", 0, 0, 0.2558], ["Ag", "2b", 0.5, 0, 0.4366], ["Ag", "2b", 0.5, 0, 0.6285], ["Au", "2b", 0.5, 0, 0.8226]], "relaxed_in": "r²SCAN", "starting_structure": "a calculated one from the Alexandria database"}, "ground_state": {"method": "r²SCAN", "program": "dft", "energy_above_hull_meV_per_atom": 56, "magnetic_order": "none"}, "notes_on_the_results": {"notes": ["By Löwdin's projections in the DFT code, Au's d orbitals hold 9.73 electrons, and dxy + dx²−y² − (dxz + dyz)/2 − dz² is 0.00, with z along the axis of Vzz. These counts move charge from anions to cations, so they compare only between sites with like neighbours, and to about 0.03 electron. A positive imbalance makes Vzz more positive, but uneven p orbitals, which aren't counted, often outweigh it.", "The gradient at Au is less sure than the known error says. Those of linear gold(I) were 11 to 38% too small, and those of square-planar gold(III) up to 1.9 mm/s off, most of all where the measured one is near zero.", "At Ba1, Ba2, Ag1 and Ag2, a coarser mesh of k-points may change the gradient by up to a quarter, or by 0.04 × 10²¹ V/m² where it is small.", "The remaining notes are on the crystal's structure and ground state.", "Another structure of this formula, one from Alexandria in space group C2/m, lies 25 meV per atom below the crystal."]}, "run_times": {"this_property": ["r²SCAN single point with electric field gradients (5 atoms, 2,688 k-points): 2.9 min on 4 vCPUs (Intel Xeon).", "r²SCAN single point with electric field gradients on a coarser k-mesh as a check (5 atoms, 1,188 k-points): 36 s on 4 vCPUs (Intel Xeon).", "r²SCAN single point (5 atoms, 576 k-points): 70 s on 4 vCPUs (Intel Xeon).", "Together these used 18 vCPU-minutes."]}}